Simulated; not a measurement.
{"material": "amorphous Sr₂Y₂O₅ on GaN", "family": "amorphous insulators on GaN and silicon carbide", "design": {"channel": "GaN", "host": "Y", "guest": "Sr", "share": 0.5, "nitrogen": 0}, "what": "one periodic stack of amorphous Sr₂Y₂O₅ and GaN(0001), with two interfaces", "formula": "Ga120Sr24Y24H18N120O69", "method": "Quenched from the melt with the learned potential PET-MAD, and partly relaxed in r²SCAN with the channel's inner planes held. The barriers use this stack's line-up, HSE06 edges for the channel, and dielectric-dependent PBE0 edges for the vibrating glass. The channel is two mirrored halves, whose backs are capped with hydrogen and face each other across a gap.", "check_against_measurements": {"summary": "Barriers for holes were compared with 18 photoemission values from three groups, mostly of simple oxides on GaN. A change of insulator within one group's values was 0.63 eV off, against 1.03 eV for predicting no change, but among the metal oxides alone it was hardly better than predicting no change. Barriers for electrons failed the same check (1.6 eV off, no better than no change), and oxynitrides, the interface's own dipole and the other properties are unchecked.", "properties": {"barrier for holes": {"bar": "missed, with an error in a change of 0.63 eV, where 0.5 was allowed and predicting no change gives 1.03", "least_change_taken_as_resolved": "0.65 eV"}}, "failed": {"barrier for electrons": "an error in a change of 1.63 eV, against a bar of 0.50 and 1.60 for predicting no change"}}, "known_limit": "Against 12 measured cases on GaN and SiC, ten of this method's conduction edges were within about 0.8 eV, as often high as low. MgO's was about 3 eV too low, and that of an oxide of Al and Ti 1.5 eV too high. So a change in the barrier for electrons between insulators was no better than predicting none.", "caveats": ["By our own rule, a cell is partly crystallised if its cations' strongest Bragg peak is over half a perfect crystal's. Glassy ones have 0.15 to 0.4 of it, and some lie between.", "The hybrid's gaps of these glasses can miss those of real films by about 2 eV either way. Silica's is 9.9 eV against a measured 8.9 (Afanas'ev and Stesmans, 2000), and MgO's barriers on GaN are 2.3 eV for holes and 0.1 for electrons, against a measured 1.2 and 2.8 (Supardan and colleagues, 2019)."], "quench_ps": 13.8, "partly_crystallised": false, "strongest_bragg_peak_of_the_cations": 0.432, "barriers_ev": {"electrons": 1.334, "holes": 0.619}, "r2scan_gap_at_one_k_point_ev": 1.789, "largest_force_left_ev_angstrom": 0.115, "structure_from_learned_potential": {"lattice_angstrom": [[9.567, 5.524, 0.0], [-9.567, 5.524, 0.0], [0.0, 0.0, 50.11]], "sites_fractional": [["Ga", 0.0023, 0.4989, 0.5488], ["Ga", 0.1655, 0.8361, 0.551], ["Ga", 0.0099, 0.0083, 0.5621], ["Ga", 0.1689, 0.3325, 0.563], ["Ga", 0.326, 0.6639, 0.5636], ["Ga", 0.3388, 0.1673, 0.5634], ["Ga", 0.4972, 0.5073, 0.5617], ["Ga", 0.6844, 0.8405, 0.5615], ["Ga", 0.5008, 0.992, 0.5619], ["Ga", 0.6603, 0.334, 0.5601], ["Ga", 0.8368, 0.6633, 0.5613], ["Ga", 0.8297, 0.1782, 0.5593], ["N", 0.1681, 0.6698, 0.5454], ["N", 0.3368, 0.999, 0.5473], ["N", 0.1746, 0.1694, 0.5481], ["N", 0.328, 0.5018, 0.5481], ["N", 0.5038, 0.8259, 0.549], ["N", 0.4958, 0.3378, 0.5477], ["N", 0.6734, 0.6678, 0.5481], ["N", 0.8432, 0.013, 0.548], ["N", 0.657, 0.1649, 0.5468], ["N", 0.8338, 0.4985, 0.5462], ["N", 0.9973, 0.835, 0.547], ["N", 0.0049, 0.3335, 0.5458], ["Ga", 0.1703, 0.668, 0.5058], ["Ga", 0.3377, 0.0041, 0.5077], ["Ga", 0.1684, 0.1673, 0.5093], ["Ga", 0.3324, 0.4998, 0.5093], ["Ga", 0.5009, 0.8319, 0.5096], ["Ga", 0.4982, 0.334, 0.509], ["Ga", 0.6662, 0.6664, 0.509], ["Ga", 0.8345, 0.0013, 0.5089], ["Ga", 0.665, 0.1662, 0.5083], ["Ga", 0.8297, 0.4997, 0.5069], ["Ga", 0.9966, 0.8339, 0.5074], ["Ga", 0.0011, 0.3292, 0.5069], ["N", 0.0, 0.5, 0.4953], ["N", 0.1667, 0.8333, 0.4953], ["N", 0.0, 0.0, 0.4953], ["N", 0.1667, 0.3333, 0.4953], ["N", 0.3333, 0.6667, 0.4953], ["N", 0.3333, 0.1667, 0.4953], ["N", 0.5, 0.5, 0.4953], ["N", 0.6667, 0.8333, 0.4953], ["N", 0.5, 0.0, 0.4953], ["N", 0.6667, 0.3333, 0.4953], ["N", 0.8333, 0.6667, 0.4953], ["N", 0.8333, 0.1667, 0.4953], ["Ga", 0.0, 0.5, 0.4563], ["Ga", 0.1667, 0.8333, 0.4563], ["Ga", 0.0, 0.0, 0.4563], ["Ga", 0.1667, 0.3333, 0.4563], ["Ga", 0.3333, 0.6667, 0.4563], ["Ga", 0.3333, 0.1667, 0.4563], ["Ga", 0.5, 0.5, 0.4563], ["Ga", 0.6667, 0.8333, 0.4563], ["Ga", 0.5, 0.0, 0.4563], ["Ga", 0.6667, 0.3333, 0.4563], ["Ga", 0.8333, 0.6667, 0.4563], ["Ga", 0.8333, 0.1667, 0.4563], ["N", 0.1667, 0.6667, 0.4435], ["N", 0.3333, 1.0, 0.4435], ["N", 0.1667, 0.1667, 0.4435], ["N", 0.3333, 0.5, 0.4435], ["N", 0.5, 0.8333, 0.4435], ["N", 0.5, 0.3333, 0.4435], ["N", 0.6667, 0.6667, 0.4435], ["N", 0.8333, 1.0, 0.4435], ["N", 0.6667, 0.1667, 0.4435], ["N", 0.8333, 0.5, 0.4435], ["N", 0.0, 0.8333, 0.4435], ["N", 1.0, 0.3333, 0.4435], ["Ga", 0.1667, 0.6667, 0.4044], ["Ga", 0.3333, 1.0, 0.4044], ["Ga", 0.1667, 0.1667, 0.4044], ["Ga", 0.3333, 0.5, 0.4044], ["Ga", 0.5, 0.8333, 0.4044], ["Ga", 0.5, 0.3333, 0.4044], ["Ga", 0.6667, 0.6667, 0.4044], ["Ga", 0.8333, 1.0, 0.4044], ["Ga", 0.6667, 0.1667, 0.4044], ["Ga", 0.8333, 0.5, 0.4044], ["Ga", 0.0, 0.8333, 0.4044], ["Ga", 1.0, 0.3333, 0.4044], ["N", 0.0, 0.5, 0.3917], ["N", 0.1667, 0.8333, 0.3917], ["N", 0.0, 0.0, 0.3917], ["N", 0.1667, 0.3333, 0.3917], ["N", 0.3333, 0.6667, 0.3917], ["N", 0.3333, 0.1667, 0.3917], ["N", 0.5, 0.5, 0.3917], ["N", 0.6667, 0.8333, 0.3917], ["N", 0.5, 0.0, 0.3917], ["N", 0.6667, 0.3333, 0.3917], ["N", 0.8333, 0.6667, 0.3917], ["N", 0.8333, 0.1667, 0.3917], ["Ga", 0.0, 0.5, 0.3526], ["Ga", 0.1667, 0.8333, 0.3526], ["Ga", 0.0, 0.0, 0.3526], ["Ga", 0.1667, 0.3333, 0.3526], ["Ga", 0.3333, 0.6667, 0.3526], ["Ga", 0.3333, 0.1667, 0.3526], ["Ga", 0.5, 0.5, 0.3526], ["Ga", 0.6667, 0.8333, 0.3526], ["Ga", 0.5, 0.0, 0.3526], ["Ga", 0.6667, 0.3333, 0.3526], ["Ga", 0.8333, 0.6667, 0.3526], ["Ga", 0.8333, 0.1667, 0.3526], ["N", 0.1667, 0.6667, 0.3398], ["N", 0.3333, 1.0, 0.3398], ["N", 0.1667, 0.1667, 0.3398], ["N", 0.3333, 0.5, 0.3398], ["N", 0.5, 0.8333, 0.3398], ["N", 0.5, 0.3333, 0.3398], ["N", 0.6667, 0.6667, 0.3398], ["N", 0.8333, 1.0, 0.3398], ["N", 0.6667, 0.1667, 0.3398], ["N", 0.8333, 0.5, 0.3398], ["N", 0.0, 0.8333, 0.3398], ["N", 1.0, 0.3333, 0.3398], ["H", 0.3333, 1.0, 0.3195], ["H", 0.1667, 0.1667, 0.3195], ["H", 0.3333, 0.5, 0.3195], ["H", 0.5, 0.8333, 0.3195], ["H", 0.6667, 0.6667, 0.3195], ["H", 0.6667, 0.1667, 0.3195], ["H", 0.8333, 0.5, 0.3195], ["H", 0.0, 0.8333, 0.3195], ["H", 1.0, 0.3333, 0.3195], ["Ga", 0.9991, 0.5057, 0.9989], ["Ga", 0.1811, 0.8326, 0.9985], ["Ga", 0.0086, 0.0072, 0.9931], ["Ga", 0.1782, 0.3585, 0.0017], ["Ga", 0.323, 0.6473, 0.0012], ["Ga", 0.3389, 0.1749, 0.9975], ["Ga", 0.5055, 0.4977, 0.0007], ["Ga", 0.6669, 0.8373, 0.9991], ["Ga", 0.4936, 0.9947, 0.006], ["Ga", 0.6716, 0.3395, 0.9982], ["Ga", 0.8332, 0.6738, 0.0009], ["Ga", 0.8362, 0.1657, 0.0064], ["N", 0.1669, 0.664, 0.0138], ["N", 0.3343, 0.0073, 0.0133], ["N", 0.1701, 0.1788, 0.0096], ["N", 0.3474, 0.5029, 0.0166], ["N", 0.4923, 0.8262, 0.0123], ["N", 0.5049, 0.3312, 0.0131], ["N", 0.6653, 0.6723, 0.0137], ["N", 0.8398, 0.0001, 0.0117], ["N", 0.6662, 0.1643, 0.0118], ["N", 0.8338, 0.5039, 0.0131], ["N", 0.0122, 0.8419, 0.0098], ["N", 0.9991, 0.3375, 0.0125], ["Ga", 0.1665, 0.6668, 0.052], ["Ga", 0.3312, 0.0011, 0.0523], ["Ga", 0.1669, 0.1676, 0.05], ["Ga", 0.3357, 0.5005, 0.0538], ["Ga", 0.499, 0.8301, 0.0521], ["Ga", 0.5001, 0.3328, 0.0515], ["Ga", 0.6658, 0.6664, 0.052], ["Ga", 0.835, 0.9974, 0.0517], ["Ga", 0.6663, 0.1683, 0.0527], ["Ga", 0.8335, 0.5008, 0.0516], ["Ga", 0.0022, 0.8353, 0.0502], ["Ga", 0.0018, 0.3362, 0.0525], ["N", 0.0, 0.5, 0.0646], ["N", 0.1667, 0.8333, 0.0646], ["N", 0.0, 0.0, 0.0646], ["N", 0.1667, 0.3333, 0.0646], ["N", 0.3333, 0.6667, 0.0646], ["N", 0.3333, 0.1667, 0.0646], ["N", 0.5, 0.5, 0.0646], ["N", 0.6667, 0.8333, 0.0646], ["N", 0.5, 0.0, 0.0646], ["N", 0.6667, 0.3333, 0.0646], ["N", 0.8333, 0.6667, 0.0646], ["N", 0.8333, 0.1667, 0.0646], ["Ga", 0.0, 0.5, 0.1037], ["Ga", 0.1667, 0.8333, 0.1037], ["Ga", 0.0, 0.0, 0.1037], ["Ga", 0.1667, 0.3333, 0.1037], ["Ga", 0.3333, 0.6667, 0.1037], ["Ga", 0.3333, 0.1667, 0.1037], ["Ga", 0.5, 0.5, 0.1037], ["Ga", 0.6667, 0.8333, 0.1037], ["Ga", 0.5, 0.0, 0.1037], ["Ga", 0.6667, 0.3333, 0.1037], ["Ga", 0.8333, 0.6667, 0.1037], ["Ga", 0.8333, 0.1667, 0.1037], ["N", 0.1667, 0.6667, 0.1164], ["N", 0.3333, 1.0, 0.1164], ["N", 0.1667, 0.1667, 0.1164], ["N", 0.3333, 0.5, 0.1164], ["N", 0.5, 0.8333, 0.1164], ["N", 0.5, 0.3333, 0.1164], ["N", 0.6667, 0.6667, 0.1164], ["N", 0.8333, 1.0, 0.1164], ["N", 0.6667, 0.1667, 0.1164], ["N", 0.8333, 0.5, 0.1164], ["N", 0.0, 0.8333, 0.1164], ["N", 1.0, 0.3333, 0.1164], ["Ga", 0.1667, 0.6667, 0.1555], ["Ga", 0.3333, 1.0, 0.1555], ["Ga", 0.1667, 0.1667, 0.1555], ["Ga", 0.3333, 0.5, 0.1555], ["Ga", 0.5, 0.8333, 0.1555], ["Ga", 0.5, 0.3333, 0.1555], ["Ga", 0.6667, 0.6667, 0.1555], ["Ga", 0.8333, 1.0, 0.1555], ["Ga", 0.6667, 0.1667, 0.1555], ["Ga", 0.8333, 0.5, 0.1555], ["Ga", 0.0, 0.8333, 0.1555], ["Ga", 1.0, 0.3333, 0.1555], ["N", 0.0, 0.5, 0.1683], ["N", 0.1667, 0.8333, 0.1683], ["N", 0.0, 0.0, 0.1683], ["N", 0.1667, 0.3333, 0.1683], ["N", 0.3333, 0.6667, 0.1683], ["N", 0.3333, 0.1667, 0.1683], ["N", 0.5, 0.5, 0.1683], ["N", 0.6667, 0.8333, 0.1683], ["N", 0.5, 0.0, 0.1683], ["N", 0.6667, 0.3333, 0.1683], ["N", 0.8333, 0.6667, 0.1683], ["N", 0.8333, 0.1667, 0.1683], ["Ga", 0.0, 0.5, 0.2073], ["Ga", 0.1667, 0.8333, 0.2073], ["Ga", 0.0, 0.0, 0.2073], ["Ga", 0.1667, 0.3333, 0.2073], ["Ga", 0.3333, 0.6667, 0.2073], ["Ga", 0.3333, 0.1667, 0.2073], ["Ga", 0.5, 0.5, 0.2073], ["Ga", 0.6667, 0.8333, 0.2073], ["Ga", 0.5, 0.0, 0.2073], ["Ga", 0.6667, 0.3333, 0.2073], ["Ga", 0.8333, 0.6667, 0.2073], ["Ga", 0.8333, 0.1667, 0.2073], ["N", 0.1667, 0.6667, 0.2201], ["N", 0.3333, 1.0, 0.2201], ["N", 0.1667, 0.1667, 0.2201], ["N", 0.3333, 0.5, 0.2201], ["N", 0.5, 0.8333, 0.2201], ["N", 0.5, 0.3333, 0.2201], ["N", 0.6667, 0.6667, 0.2201], ["N", 0.8333, 1.0, 0.2201], ["N", 0.6667, 0.1667, 0.2201], ["N", 0.8333, 0.5, 0.2201], ["N", 0.0, 0.8333, 0.2201], ["N", 1.0, 0.3333, 0.2201], ["H", 0.3333, 1.0, 0.2404], ["H", 0.1667, 0.1667, 0.2404], ["H", 0.3333, 0.5, 0.2404], ["H", 0.5, 0.8333, 0.2404], ["H", 0.6667, 0.6667, 0.2404], ["H", 0.6667, 0.1667, 0.2404], ["H", 0.8333, 0.5, 0.2404], ["H", 0.0, 0.8333, 0.2404], ["H", 1.0, 0.3333, 0.2404], ["Y", 0.7446, 0.6563, 0.8737], ["Sr", 0.2139, 0.2957, 0.9408], ["Y", 0.3834, 0.5851, 0.8887], ["O", 0.3156, 0.8433, 0.903], ["Y", 0.5265, 0.3229, 0.9346], ["O", 0.0041, 0.5327, 0.9633], ["Y", 0.8777, 0.0146, 0.7208], ["Sr", 0.5348, 0.1783, 0.8133], ["O", 0.7148, 0.6837, 0.6477], ["O", 0.6837, 0.2488, 0.7094], ["O", 0.469, 0.3351, 0.7868], ["O", 0.7361, 0.0972, 0.6524], ["Sr", 0.1312, 0.7669, 0.755], ["O", 0.2266, 0.498, 0.9726], ["Y", 0.3881, 0.2952, 0.8732], ["O", 0.4432, 0.4086, 0.6555], ["O", 0.7317, 0.2938, 0.7758], ["Sr", 0.5003, 0.5524, 0.8228], ["Y", 0.3575, 0.8167, 0.8134], ["O", 0.4912, 0.9588, 0.5977], ["O", 0.8262, 0.1973, 0.8463], ["O", 0.3895, 0.6543, 0.7934], ["Sr", 0.4331, 0.4085, 0.7385], ["Y", 0.7091, 0.9536, 0.8559], ["O", 0.4257, 0.692, 0.9281], ["O", 0.4166, 0.0776, 0.6603], ["Y", 0.2067, 0.6476, 0.9409], ["Sr", 0.2338, 0.1904, 0.6311], ["O", 0.4882, 0.5452, 0.5973], ["O", 0.5135, 0.9729, 0.8432], ["O", 0.0577, 0.2301, 0.655], ["Sr", 0.2058, 0.969, 0.9332], ["Y", 0.6054, 0.4865, 0.6242], ["O", 0.0542, 0.7145, 0.9215], ["O", 0.0977, 0.2849, 0.7995], ["O", 0.8799, 0.5877, 0.7593], ["Y", 0.7025, 0.4836, 0.7841], ["O", 0.3359, 0.1298, 0.8432], ["O", 0.9162, 0.6031, 0.8614], ["O", 0.0697, 0.8579, 0.6492], ["O", 0.8248, 0.2362, 0.5933], ["Sr", 0.8428, 0.1577, 0.7968], ["O", 0.4305, 0.4377, 0.9099], ["O", 0.3926, 0.9748, 0.7857], ["O", 0.3051, 0.4219, 0.8558], ["O", 0.9574, 0.5896, 0.7102], ["O", 0.0327, 0.4899, 0.6549], ["Sr", 0.5459, 0.9463, 0.9302], ["Sr", 0.2147, 0.9792, 0.6934], ["O", 0.9891, 0.8925, 0.7239], ["Sr", 0.2703, 0.9002, 0.6199], ["O", 0.2086, 0.8094, 0.8478], ["O", 0.1082, 0.5168, 0.7474], ["Sr", 0.0582, 0.2809, 0.8663], ["Sr", 0.911, 0.4624, 0.6109], ["Y", 0.905, 0.2731, 0.6729], ["O", 0.4383, 0.1573, 0.902], ["O", 0.2721, 0.8381, 0.9662], ["Y", 0.8156, 0.6723, 0.7266], ["Y", 0.9008, 0.9676, 0.9102], ["O", 0.5883, 0.4189, 0.8533], ["Sr", 0.5001, 0.1088, 0.7433], ["Sr", 0.5393, 0.9541, 0.6813], ["O", 0.8793, 0.6599, 0.5972], ["Sr", 0.6022, 0.1706, 0.6218], ["O", 0.4039, 0.5801, 0.7169], ["Sr", 0.907, 0.1159, 0.6169], ["Sr", 0.2322, 0.4837, 0.6341], ["O", 0.0261, 0.0342, 0.9569], ["Sr", 0.75, 0.3489, 0.8705], ["Y", 0.8959, 0.8239, 0.6216], ["O", 0.7703, 0.7313, 0.9146], ["O", 0.6349, 0.5123, 0.7047], ["Y", 0.5495, 0.2977, 0.6831], ["O", 0.1433, 0.3135, 0.5987], ["O", 0.7785, 0.6458, 0.8146], ["O", 0.6874, 0.343, 0.9623], ["O", 0.271, 0.6634, 0.5985], ["O", 0.3374, 0.8679, 0.7194], ["O", 0.791, 0.9758, 0.7593], ["Sr", 0.5336, 0.7683, 0.7475], ["O", 0.3607, 0.1423, 0.5986], ["O", 0.0396, 0.8998, 0.7963], ["Y", 0.546, 0.6304, 0.6816], ["O", 0.0421, 0.005, 0.5982], ["O", 0.6634, 0.6433, 0.7615], ["O", 0.8699, 0.8893, 0.8688], ["O", 0.3446, 0.1707, 0.9609], ["O", 0.7438, 0.8657, 0.5969], ["O", 0.6683, 0.3783, 0.5949], ["Y", 0.8195, 0.8345, 0.7879], ["Y", 0.3734, 0.9902, 0.87], ["O", 0.6828, 0.8392, 0.7056], ["O", 0.7422, 0.0179, 0.9013], ["Y", 0.8568, 0.5695, 0.94], ["O", 0.3853, 0.1986, 0.7161], ["O", 0.1531, 0.514, 0.8975], ["O", 0.4867, 0.4692, 0.9645], ["O", 0.9341, 0.2379, 0.7152], ["O", 0.7924, 0.6768, 0.9662], ["O", 0.1167, 0.1567, 0.901], ["Y", 0.1106, 0.675, 0.8832], ["Sr", 0.2146, 0.1469, 0.8029], ["O", 0.4167, 0.7098, 0.6618], ["Y", 0.0094, 0.7316, 0.8235], ["Y", 0.1716, 0.4959, 0.7855], ["Sr", 0.2164, 0.6135, 0.7018], ["O", 0.737, 0.9199, 0.8144], ["O", 0.5675, 0.7048, 0.8633], ["Y", 0.878, 0.3934, 0.7353], ["Y", 0.6027, 0.6678, 0.9434], ["Sr", 0.907, 0.6126, 0.6668], ["O", 0.7136, 0.4486, 0.9089], ["Sr", 0.5217, 0.7733, 0.6168], ["O", 0.65, 0.8621, 0.9638], ["O", 0.1305, 0.659, 0.8009], ["O", 0.7161, 0.3941, 0.6498]]}, "structure_after_r2scan": {"lattice_angstrom": [[9.567, 5.524, 0.0], [-9.567, 5.524, 0.0], [0.0, 0.0, 50.11]], "sites_fractional": [["Ga", 0.0014, 0.4982, 0.5504], ["Ga", 0.1645, 0.8355, 0.5517], ["Ga", 0.0079, 0.007, 0.5625], ["Ga", 0.168, 0.3313, 0.5632], ["Ga", 0.3246, 0.6623, 0.5636], ["Ga", 0.3374, 0.1663, 0.5635], ["Ga", 0.4963, 0.5068, 0.5617], ["Ga", 0.6819, 0.8394, 0.5618], ["Ga", 0.4988, 0.9907, 0.5621], ["Ga", 0.6589, 0.3339, 0.5606], ["Ga", 0.8353, 0.6632, 0.5611], ["Ga", 0.8287, 0.1787, 0.5597], ["N", 0.1667, 0.669, 0.5456], ["N", 0.3358, 0.9986, 0.5473], ["N", 0.1727, 0.1678, 0.5482], ["N", 0.3269, 0.5006, 0.5481], ["N", 0.5023, 0.8252, 0.549], ["N", 0.4948, 0.3374, 0.5478], ["N", 0.6723, 0.668, 0.548], ["N", 0.8415, 0.0126, 0.5483], ["N", 0.656, 0.1648, 0.5471], ["N", 0.8328, 0.4978, 0.5465], ["N", 0.9966, 0.8347, 0.547], ["N", 0.0041, 0.3333, 0.546], ["Ga", 0.1698, 0.6676, 0.5062], ["Ga", 0.3373, 0.0038, 0.508], ["Ga", 0.1682, 0.1672, 0.5095], ["Ga", 0.3322, 0.4996, 0.5094], ["Ga", 0.5007, 0.8317, 0.5097], ["Ga", 0.498, 0.334, 0.5092], ["Ga", 0.6662, 0.6666, 0.5091], ["Ga", 0.8345, 0.0015, 0.5092], ["Ga", 0.6646, 0.1662, 0.5086], ["Ga", 0.8301, 0.4995, 0.5073], ["Ga", 0.9967, 0.834, 0.5077], ["Ga", 0.0012, 0.3298, 0.5073], ["N", 0.0, 0.5, 0.4953], ["N", 0.1667, 0.8333, 0.4953], ["N", 0.0, 0.0, 0.4953], ["N", 0.1667, 0.3333, 0.4953], ["N", 0.3333, 0.6667, 0.4953], ["N", 0.3333, 0.1667, 0.4953], ["N", 0.5, 0.5, 0.4953], ["N", 0.6667, 0.8333, 0.4953], ["N", 0.5, 0.0, 0.4953], ["N", 0.6667, 0.3333, 0.4953], ["N", 0.8333, 0.6667, 0.4953], ["N", 0.8333, 0.1667, 0.4953], ["Ga", 0.0, 0.5, 0.4563], ["Ga", 0.1667, 0.8333, 0.4563], ["Ga", 0.0, 0.0, 0.4563], ["Ga", 0.1667, 0.3333, 0.4563], ["Ga", 0.3333, 0.6667, 0.4563], ["Ga", 0.3333, 0.1667, 0.4563], ["Ga", 0.5, 0.5, 0.4563], ["Ga", 0.6667, 0.8333, 0.4563], ["Ga", 0.5, 0.0, 0.4563], ["Ga", 0.6667, 0.3333, 0.4563], ["Ga", 0.8333, 0.6667, 0.4563], ["Ga", 0.8333, 0.1667, 0.4563], ["N", 0.1667, 0.6667, 0.4435], ["N", 0.3333, 1.0, 0.4435], ["N", 0.1667, 0.1667, 0.4435], ["N", 0.3333, 0.5, 0.4435], ["N", 0.5, 0.8333, 0.4435], ["N", 0.5, 0.3333, 0.4435], ["N", 0.6667, 0.6667, 0.4435], ["N", 0.8333, 1.0, 0.4435], ["N", 0.6667, 0.1667, 0.4435], ["N", 0.8333, 0.5, 0.4435], ["N", 0.0, 0.8333, 0.4435], ["N", 1.0, 0.3333, 0.4435], ["Ga", 0.1667, 0.6667, 0.4044], ["Ga", 0.3333, 1.0, 0.4044], ["Ga", 0.1667, 0.1667, 0.4044], ["Ga", 0.3333, 0.5, 0.4044], ["Ga", 0.5, 0.8333, 0.4044], ["Ga", 0.5, 0.3333, 0.4044], ["Ga", 0.6667, 0.6667, 0.4044], ["Ga", 0.8333, 1.0, 0.4044], ["Ga", 0.6667, 0.1667, 0.4044], ["Ga", 0.8333, 0.5, 0.4044], ["Ga", 0.0, 0.8333, 0.4044], ["Ga", 1.0, 0.3333, 0.4044], ["N", 0.0, 0.5, 0.3917], ["N", 0.1667, 0.8333, 0.3917], ["N", 0.0, 0.0, 0.3917], ["N", 0.1667, 0.3333, 0.3917], ["N", 0.3333, 0.6667, 0.3917], ["N", 0.3333, 0.1667, 0.3917], ["N", 0.5, 0.5, 0.3917], ["N", 0.6667, 0.8333, 0.3917], ["N", 0.5, 0.0, 0.3917], ["N", 0.6667, 0.3333, 0.3917], ["N", 0.8333, 0.6667, 0.3917], ["N", 0.8333, 0.1667, 0.3917], ["Ga", 0.0, 0.5, 0.3526], ["Ga", 0.1667, 0.8333, 0.3526], ["Ga", 0.0, 0.0, 0.3526], ["Ga", 0.1667, 0.3333, 0.3526], ["Ga", 0.3333, 0.6667, 0.3526], ["Ga", 0.3333, 0.1667, 0.3526], ["Ga", 0.5, 0.5, 0.3526], ["Ga", 0.6667, 0.8333, 0.3526], ["Ga", 0.5, 0.0, 0.3526], ["Ga", 0.6667, 0.3333, 0.3526], ["Ga", 0.8333, 0.6667, 0.3526], ["Ga", 0.8333, 0.1667, 0.3526], ["N", 0.1667, 0.6667, 0.3398], ["N", 0.3333, 1.0, 0.3398], ["N", 0.1667, 0.1667, 0.3398], ["N", 0.3333, 0.5, 0.3398], ["N", 0.5, 0.8333, 0.3398], ["N", 0.5, 0.3333, 0.3398], ["N", 0.6667, 0.6667, 0.3398], ["N", 0.8333, 1.0, 0.3398], ["N", 0.6667, 0.1667, 0.3398], ["N", 0.8333, 0.5, 0.3398], ["N", 0.0, 0.8333, 0.3398], ["N", 1.0, 0.3333, 0.3398], ["H", 0.3333, 1.0, 0.3195], ["H", 0.1667, 0.1667, 0.3195], ["H", 0.3333, 0.5, 0.3195], ["H", 0.5, 0.8333, 0.3195], ["H", 0.6667, 0.6667, 0.3195], ["H", 0.6667, 0.1667, 0.3195], ["H", 0.8333, 0.5, 0.3195], ["H", 0.0, 0.8333, 0.3195], ["H", 1.0, 0.3333, 0.3195], ["Ga", 0.9955, 0.5016, 0.9984], ["Ga", 0.1785, 0.8299, 0.9981], ["Ga", 0.0037, 0.0047, 0.9939], ["Ga", 0.1762, 0.3554, 0.0012], ["Ga", 0.3206, 0.6451, 0.0008], ["Ga", 0.3344, 0.1708, 0.9969], ["Ga", 0.5028, 0.4943, 0.0001], ["Ga", 0.6647, 0.8344, 0.9984], ["Ga", 0.4923, 0.9936, 0.0057], ["Ga", 0.6681, 0.3362, 0.9975], ["Ga", 0.8308, 0.6698, 0.9998], ["Ga", 0.8345, 0.164, 0.0062], ["N", 0.1641, 0.6611, 0.0135], ["N", 0.3317, 0.0041, 0.013], ["N", 0.1673, 0.1758, 0.0099], ["N", 0.3453, 0.5007, 0.0162], ["N", 0.491, 0.8249, 0.0119], ["N", 0.5016, 0.3277, 0.0127], ["N", 0.6639, 0.6696, 0.0131], ["N", 0.8356, 0.9974, 0.012], ["N", 0.6649, 0.1632, 0.0119], ["N", 0.8307, 0.5005, 0.0128], ["N", 0.0089, 0.8386, 0.0097], ["N", 0.9978, 0.3351, 0.0125], ["Ga", 0.1661, 0.6663, 0.0518], ["Ga", 0.3307, 0.0009, 0.052], ["Ga", 0.1667, 0.1676, 0.05], ["Ga", 0.3357, 0.5004, 0.0534], ["Ga", 0.4988, 0.8299, 0.0518], ["Ga", 0.4997, 0.3324, 0.0511], ["Ga", 0.6656, 0.6661, 0.0515], ["Ga", 0.8344, 0.9971, 0.0516], ["Ga", 0.6661, 0.1684, 0.0525], ["Ga", 0.8329, 0.5005, 0.0512], ["Ga", 0.0016, 0.8345, 0.0499], ["Ga", 0.0017, 0.336, 0.0523], ["N", 0.0, 0.5, 0.0646], ["N", 0.1667, 0.8333, 0.0646], ["N", 0.0, 0.0, 0.0646], ["N", 0.1667, 0.3333, 0.0646], ["N", 0.3333, 0.6667, 0.0646], ["N", 0.3333, 0.1667, 0.0646], ["N", 0.5, 0.5, 0.0646], ["N", 0.6667, 0.8333, 0.0646], ["N", 0.5, 0.0, 0.0646], ["N", 0.6667, 0.3333, 0.0646], ["N", 0.8333, 0.6667, 0.0646], ["N", 0.8333, 0.1667, 0.0646], ["Ga", 0.0, 0.5, 0.1037], ["Ga", 0.1667, 0.8333, 0.1037], ["Ga", 0.0, 0.0, 0.1037], ["Ga", 0.1667, 0.3333, 0.1037], ["Ga", 0.3333, 0.6667, 0.1037], ["Ga", 0.3333, 0.1667, 0.1037], ["Ga", 0.5, 0.5, 0.1037], ["Ga", 0.6667, 0.8333, 0.1037], ["Ga", 0.5, 0.0, 0.1037], ["Ga", 0.6667, 0.3333, 0.1037], ["Ga", 0.8333, 0.6667, 0.1037], ["Ga", 0.8333, 0.1667, 0.1037], ["N", 0.1667, 0.6667, 0.1164], ["N", 0.3333, 1.0, 0.1164], ["N", 0.1667, 0.1667, 0.1164], ["N", 0.3333, 0.5, 0.1164], ["N", 0.5, 0.8333, 0.1164], ["N", 0.5, 0.3333, 0.1164], ["N", 0.6667, 0.6667, 0.1164], ["N", 0.8333, 1.0, 0.1164], ["N", 0.6667, 0.1667, 0.1164], ["N", 0.8333, 0.5, 0.1164], ["N", 0.0, 0.8333, 0.1164], ["N", 1.0, 0.3333, 0.1164], ["Ga", 0.1667, 0.6667, 0.1555], ["Ga", 0.3333, 1.0, 0.1555], ["Ga", 0.1667, 0.1667, 0.1555], ["Ga", 0.3333, 0.5, 0.1555], ["Ga", 0.5, 0.8333, 0.1555], ["Ga", 0.5, 0.3333, 0.1555], ["Ga", 0.6667, 0.6667, 0.1555], ["Ga", 0.8333, 1.0, 0.1555], ["Ga", 0.6667, 0.1667, 0.1555], ["Ga", 0.8333, 0.5, 0.1555], ["Ga", 0.0, 0.8333, 0.1555], ["Ga", 1.0, 0.3333, 0.1555], ["N", 0.0, 0.5, 0.1683], ["N", 0.1667, 0.8333, 0.1683], ["N", 0.0, 0.0, 0.1683], ["N", 0.1667, 0.3333, 0.1683], ["N", 0.3333, 0.6667, 0.1683], ["N", 0.3333, 0.1667, 0.1683], ["N", 0.5, 0.5, 0.1683], ["N", 0.6667, 0.8333, 0.1683], ["N", 0.5, 0.0, 0.1683], ["N", 0.6667, 0.3333, 0.1683], ["N", 0.8333, 0.6667, 0.1683], ["N", 0.8333, 0.1667, 0.1683], ["Ga", 0.0, 0.5, 0.2073], ["Ga", 0.1667, 0.8333, 0.2073], ["Ga", 0.0, 0.0, 0.2073], ["Ga", 0.1667, 0.3333, 0.2073], ["Ga", 0.3333, 0.6667, 0.2073], ["Ga", 0.3333, 0.1667, 0.2073], ["Ga", 0.5, 0.5, 0.2073], ["Ga", 0.6667, 0.8333, 0.2073], ["Ga", 0.5, 0.0, 0.2073], ["Ga", 0.6667, 0.3333, 0.2073], ["Ga", 0.8333, 0.6667, 0.2073], ["Ga", 0.8333, 0.1667, 0.2073], ["N", 0.1667, 0.6667, 0.2201], ["N", 0.3333, 1.0, 0.2201], ["N", 0.1667, 0.1667, 0.2201], ["N", 0.3333, 0.5, 0.2201], ["N", 0.5, 0.8333, 0.2201], ["N", 0.5, 0.3333, 0.2201], ["N", 0.6667, 0.6667, 0.2201], ["N", 0.8333, 1.0, 0.2201], ["N", 0.6667, 0.1667, 0.2201], ["N", 0.8333, 0.5, 0.2201], ["N", 0.0, 0.8333, 0.2201], ["N", 1.0, 0.3333, 0.2201], ["H", 0.3333, 1.0, 0.2404], ["H", 0.1667, 0.1667, 0.2404], ["H", 0.3333, 0.5, 0.2404], ["H", 0.5, 0.8333, 0.2404], ["H", 0.6667, 0.6667, 0.2404], ["H", 0.6667, 0.1667, 0.2404], ["H", 0.8333, 0.5, 0.2404], ["H", 0.0, 0.8333, 0.2404], ["H", 1.0, 0.3333, 0.2404], ["Y", 0.7597, 0.6743, 0.8729], ["Sr", 0.1957, 0.2839, 0.9387], ["Y", 0.3685, 0.5592, 0.8889], ["O", 0.2983, 0.8339, 0.9028], ["Y", 0.5095, 0.3063, 0.9335], ["O", 0.9904, 0.5172, 0.9627], ["Y", 0.8567, 0.9923, 0.7214], ["Sr", 0.5219, 0.1501, 0.8136], ["O", 0.7041, 0.6801, 0.6479], ["O", 0.6629, 0.2405, 0.7117], ["O", 0.4566, 0.2878, 0.7805], ["O", 0.7268, 0.094, 0.653], ["Sr", 0.1153, 0.738, 0.7559], ["O", 0.2216, 0.4929, 0.9724], ["Y", 0.4223, 0.3013, 0.8691], ["O", 0.4316, 0.4043, 0.6556], ["O", 0.7236, 0.2697, 0.7783], ["Sr", 0.5044, 0.5762, 0.8223], ["Y", 0.3392, 0.7945, 0.8137], ["O", 0.4871, 0.9571, 0.5978], ["O", 0.8258, 0.1656, 0.846], ["O", 0.3676, 0.6315, 0.7927], ["Sr", 0.4193, 0.3975, 0.7388], ["Y", 0.6878, 0.9394, 0.8572], ["O", 0.4163, 0.6781, 0.9276], ["O", 0.4048, 0.0723, 0.6601], ["Y", 0.1944, 0.633, 0.9404], ["Sr", 0.2274, 0.1876, 0.6313], ["O", 0.4884, 0.5467, 0.5969], ["O", 0.4934, 0.9563, 0.8437], ["O", 0.0488, 0.2265, 0.6553], ["Sr", 0.1836, 0.954, 0.9322], ["Y", 0.5945, 0.4821, 0.6253], ["O", 0.0381, 0.6949, 0.9206], ["O", 0.0828, 0.2509, 0.8014], ["O", 0.8593, 0.5634, 0.7647], ["Y", 0.6807, 0.4523, 0.7894], ["O", 0.3071, 0.1175, 0.8435], ["O", 0.9097, 0.5937, 0.8616], ["O", 0.0565, 0.8433, 0.6496], ["O", 0.826, 0.2407, 0.5934], ["Sr", 0.8252, 0.1272, 0.797], ["O", 0.4158, 0.4152, 0.909], ["O", 0.3645, 0.9443, 0.7855], ["O", 0.3139, 0.4094, 0.8545], ["O", 0.9373, 0.567, 0.7141], ["O", 0.0216, 0.4841, 0.6575], ["Sr", 0.5192, 0.9291, 0.9304], ["Sr", 0.1976, 0.9661, 0.6938], ["O", 0.9595, 0.8627, 0.7231], ["Sr", 0.2641, 0.8966, 0.621], ["O", 0.1932, 0.7943, 0.847], ["O", 0.0905, 0.4891, 0.7495], ["Sr", 0.0598, 0.192, 0.8574], ["Sr", 0.8985, 0.4614, 0.6133], ["Y", 0.8969, 0.2642, 0.6742], ["O", 0.4206, 0.1455, 0.9007], ["O", 0.2613, 0.8307, 0.9654], ["Y", 0.7973, 0.6445, 0.7307], ["Y", 0.8768, 0.9624, 0.9138], ["O", 0.5972, 0.3576, 0.8419], ["Sr", 0.4754, 0.1045, 0.7451], ["Sr", 0.5265, 0.9487, 0.6829], ["O", 0.8767, 0.6594, 0.5969], ["Sr", 0.594, 0.1674, 0.6225], ["O", 0.3917, 0.5724, 0.7174], ["Sr", 0.8985, 0.1124, 0.6174], ["Sr", 0.2211, 0.4802, 0.635], ["O", 0.0083, 0.0291, 0.9578], ["Sr", 0.7674, 0.3365, 0.8692], ["Y", 0.8877, 0.8177, 0.6221], ["O", 0.7679, 0.7271, 0.9143], ["O", 0.6238, 0.5073, 0.7051], ["Y", 0.5343, 0.2899, 0.6838], ["O", 0.1437, 0.3107, 0.5989], ["O", 0.7624, 0.6359, 0.8183], ["O", 0.6745, 0.3306, 0.9615], ["O", 0.2673, 0.6603, 0.5983], ["O", 0.312, 0.8526, 0.7191], ["O", 0.7763, 0.9511, 0.7605], ["Sr", 0.5161, 0.7548, 0.7493], ["O", 0.354, 0.1383, 0.5987], ["O", 0.0217, 0.8769, 0.7964], ["Y", 0.5353, 0.6275, 0.6826], ["O", 0.0341, 0.0005, 0.5987], ["O", 0.6394, 0.6169, 0.7652], ["O", 0.867, 0.9003, 0.8692], ["O", 0.329, 0.1586, 0.9603], ["O", 0.7372, 0.8637, 0.5972], ["O", 0.661, 0.3756, 0.5954], ["Y", 0.7995, 0.8096, 0.7893], ["Y", 0.3508, 0.9781, 0.8695], ["O", 0.6575, 0.8366, 0.7059], ["O", 0.7099, 0.9971, 0.9018], ["Y", 0.8407, 0.5483, 0.9383], ["O", 0.3649, 0.1886, 0.7147], ["O", 0.1508, 0.5088, 0.9004], ["O", 0.4823, 0.4634, 0.9641], ["O", 0.9109, 0.214, 0.7161], ["O", 0.7882, 0.6637, 0.9651], ["O", 0.0861, 0.1274, 0.9033], ["Y", 0.104, 0.6605, 0.8831], ["Sr", 0.2104, 0.1184, 0.7989], ["O", 0.4048, 0.7033, 0.6621], ["Y", 0.9953, 0.7086, 0.8226], ["Y", 0.1519, 0.4663, 0.7875], ["Sr", 0.2016, 0.6, 0.7026], ["O", 0.6868, 0.8715, 0.815], ["O", 0.5641, 0.6868, 0.8656], ["Y", 0.858, 0.3679, 0.7381], ["Y", 0.5956, 0.6591, 0.9424], ["Sr", 0.8904, 0.6044, 0.6705], ["O", 0.6927, 0.4288, 0.9061], ["Sr", 0.5158, 0.7697, 0.6176], ["O", 0.6483, 0.8547, 0.9628], ["O", 0.1154, 0.6318, 0.802], ["O", 0.7046, 0.3907, 0.6507]]}, "definitions": "The barrier for holes is the channel's valence edge less the insulator's, and that for electrons is the insulator's conduction edge less the channel's. By our own rule, the glass's valence edge passes over one filled level for every 20 anions, which in oxides usually puts it 0.2 to 0.7 eV under the highest, and with nitrogen can put it further. Its conduction edge passes over up to as many empty levels that are spread over fewer than ten atoms.", "run_times": ["r²SCAN and HSE06 on the channel's crystal (4 atoms): 11 s on 16 vCPUs (Intel Xeon).", "melt, quench and vibrations of the glass with PET-MAD, 6 runs (99 atoms): 1,031 to 2,502 s each on 4 vCPUs (AMD EPYC).", "r²SCAN relaxation of the glass in the DFT code, 6 runs (99 atoms): 324 to 626 s each on 16 vCPUs (AMD EPYC, Intel Xeon).", "levels of the glass in the DFT code, once with HSE06 and twice with dielectric-dependent PBE0, 6 runs (99 atoms): 222 to 485 s each on 16 vCPUs (AMD EPYC, Intel Xeon).", "melt and quench of the insulator on the channel with PET-MAD, 10 runs (285 atoms): 1,212 to 2,802 s each on 16 vCPUs (AMD EPYC).", "r²SCAN relaxation of the stack in the DFT code, 10 runs (375 atoms): 460 to 1,153 s each on 16 vCPUs (AMD EPYC, Intel Xeon)."]}